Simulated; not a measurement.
{"formula": "BaCu6Ge2S8", "space_group": "Pbcm", "property": "point defect", "of": {"defect": "Ge on Cu's site", "site": ["Cu", "8e", 0.4424, 0.5926, 0.5469]}, "method": {"name": "HSE06 supercell at one k-point, with the atoms held where r²SCAN left them after a search in PBEsol, and corrected for its size", "program": "VASP 6.6.1, with our DFT code for the band gap and the permittivities, and pydefect 0.10.1 for the correction"}, "notes": ["Only the nearest neighbours are listed, so longer bonds may be left out.", "The remaining notes are on the crystal's structure and ground state.", "r²SCAN puts Cu's and Ag's filled d levels too high, so such a compound's gap is typically 0.6 to 1.1 eV too narrow, and can close."], "structure": {"cell": {"a": 6.109, "b": 11.979, "c": 17.485}, "sites": [["Ba", "4d", 0.0693, 0.2281, 0.25], ["Cu", "8e", 0.0517, 0.0042, 0.6285], ["Cu", "8e", 0.4424, 0.5926, 0.5469], ["Cu", "8e", 0.4924, 0.2059, 0.1247], ["Ge", "4c", 0.0082, 0.25, 0], ["Ge", "4d", 0.4566, 0.9573, 0.25], ["S", "4d", 0.1903, 0.4962, 0.25], ["S", "4d", 0.4219, 0.7716, 0.25], ["S", "8e", 0.2251, 0.63, 0.0556], ["S", "8e", 0.2285, 0.1656, 0.584], ["S", "8e", 0.3128, 0.0269, 0.1404]], "relaxed_in": "r²SCAN", "starting_structure": "a calculated one from the Materials Project"}, "values": {"host_band_gap_eV": 2.09, "stable_charges": [1, 0, -1], "transition_levels": [{"charges": "+1/0", "above_valence_band_eV": 0.91, "below_conduction_band_eV": 1.18}, {"charges": "0/-1", "above_valence_band_eV": 1.38, "below_conduction_band_eV": 0.71}]}, "ground_state": {"method": "r²SCAN", "program": "our DFT code", "energy_above_hull_meV_per_atom": 24, "magnetic_order": "none"}, "notes_on_the_results": {"notes": ["Charges from +3 to −1 were calculated, in a supercell of 136 atoms whose images lie 12.2 Å apart. There, at one mean-value k-point, away from Γ, VASP relaxed 20 defect structures with PBEsol, and then, with r²SCAN, the best at each charge that the defect held. A relaxation stops, often at its first step in the second functional, once it is predicted to gain under 4 meV more in the first or 8 meV in the second, and that gain is counted. One that runs out of steps may have up to 50 meV left. The size correction (after Kumagai and Oba) uses a static permittivity of 11.2 to 12.6 by axis. Of three sites it is on the one that is lowest at a charge of +3, by 0.29 and 0.45 eV in PBEsol. Its other charges were started only there, and on another site its levels may differ.", "VASP then ran HSE06 on three of the defect's structures and on the perfect cell, with the atoms held. Those are the states that were stable in r²SCAN or might become so, and the hybrid hasn't tested any other charge. The valence-band top is the perfect cell's highest level, moved by r²SCAN's step from its k-point to the true top, and the gap of 2.1 eV is HSE06's by our DFT code.", "As the Fermi level rises through the gap, the defect's charge goes from +1 to 0, then −1. (+1/0) lies 0.91 eV above the valence-band top and 1.18 eV below the conduction-band bottom. (0/−1) lies 1.38 eV above the valence-band top and 0.71 eV below the conduction-band bottom.", "Counting from the valence-band top, the study from r²SCAN's energies, in the same gap, has (+1/0) at 1.04 eV; (0/−1) at 1.47 eV.", "At a charge of +1, it has 2 Cu at 2.49 to 2.90 Å and 3 S at 2.60 Å, where Cu had 3 S at 2.27 to 2.31 Å and 1 Cu at 2.80 Å, and lies 0.3 Å off the site. At a charge of 0, with one unpaired electron and 67% of the atoms' spin on one Ge and two Cu, it has 2 Cu at 2.44 Å and 3 S at 2.57 to 2.75 Å, where Cu had 3 S at 2.27 to 2.31 Å, and lies 0.3 Å off the site. At a charge of −1, it has 2 Cu at 2.33 Å and 3 S at 2.62 to 2.76 Å, where Cu had 3 S at 2.27 to 2.31 Å, and lies 0.3 Å off the site, and one Cu atom has moved 1.0 Å towards the defect's site."], "on_the_method": {"known_error": "This sort of defect wasn't checked systematically, but donors' levels deeper than 0.1 eV were 0.3 eV from measured ones on average, and anion vacancies' 0.5 eV."}}, "run_times": {"this_property": ["Our DFT code, r²SCAN single point (68 atoms, 8 k-points): 21 s on 16 vCPUs (AMD EPYC).", "Our DFT code, HSE06 single point with band energies (68 atoms, 4 k-points, bands at 3 k-points): 11 min on 32 vCPUs (AMD EPYC).", "Our DFT code, r²SCAN single point with band energies (68 atoms, 20 k-points, bands at 4 k-points): 33 s on 16 vCPUs (AMD EPYC).", "Our DFT code, r²SCAN DFPT Γ-point phonons, permittivity and Born charges with their ground state (68 atoms, 24 k-points, further k-points of its own for the field's response): 22 min on 16 vCPUs (AMD EPYC).", "pydefect, finite-size charge corrections, 21 runs: 2 to 3 s each on 4 vCPUs, summing to 44 s.", "Its runs, timed or not, include those on the perfect crystal, and the semilocal search for the defect's structures."]}}